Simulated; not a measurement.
{"formula": "MgCrO4", "space_group": "Cmcm", "property": "dielectric response", "method": {"name": "r²SCAN perturbation theory, at 0 K", "program": "dft", "known_error": "In our tests against measurements, in r²SCAN, electronic permittivities under 5, in transition metals' compounds, were typically 10% off (4 crystals), and static ones under 20 were 4% off (85, mostly measured at room temperature)."}, "notes": ["The indices and the reflectance, at normal incidence, hold well below the gap and above the vibrations, and the polarisability is by Clausius and Mossotti's relation. A single permittivity is a mean over directions, and the single index and the reflectance follow from the mean electronic permittivity. The principal indices are listed lowest first, and the birefringence is their spread.", "Tensors have x along a and y in the plane of a and b, and a Born tensor is that of the atom at its site's listed position, with a row for each direction of the field. An element's sites are numbered in the structure's order.", "The listed frequencies are harmonic, at Γ and transverse, with each degenerate set given once. Stability away from Γ wasn't calculated.", "The remaining notes are on the crystal's structure and ground state.", "In a chromate or an alkali metal's vanadate, the gap in r²SCAN can be too wide, as four were by 15 to 23% in our tests."], "structure": {"cell": {"a": 5.484, "b": 8.315, "c": 6.344}, "sites": [["Mg", "4a", 0, 0, 0], ["Cr", "4c", 0, 0.3587, 0.25], ["O", "8f", 0, 0.2467, 0.0438], ["O", "8g", 0.2478, 0.973, 0.25]], "relaxed_in": "r²SCAN", "starting_structure": "a calculated one from the Materials Project"}, "values": {"static_permittivity": 7.39, "electronic_permittivity": 3.49, "ionic_permittivity": 3.9, "refractive_index": 1.87, "principal_refractive_indices": [1.825, 1.845, 1.932], "birefringence": 0.107, "reflectance_below_the_gap": 0.092, "electronic_polarisability_Å3_per_formula_unit": 7.83, "static_permittivity_tensor": [[9.55, 0, 0], [0, 6.73, 0], [0, 0, 5.9]], "electronic_permittivity_tensor": [[3.73, 0, 0], [0, 3.4, 0], [0, 0, 3.33]], "born_charges_e": [{"site": "Mg", "mean": 2.61, "tensor": [[3.02, 0, 0], [0, 2.63, -0.89], [0, 0.7, 2.17]]}, {"site": "Cr", "mean": 3.09, "tensor": [[3.27, 0, 0], [0, 3.0, 0], [0, 0, 3.0]]}, {"site": "O1", "mean": -1.23, "tensor": [[-0.53, 0, 0], [0, -1.47, -0.8], [0, -1.17, -1.68]]}, {"site": "O2", "mean": -1.62, "tensor": [[-2.62, 1.05, 0], [1.03, -1.34, 0], [0, 0, -0.91]]}], "infrared_active_frequencies_cm-1": [156, 175, 250, 301, 313, 360, 388, 388, 414, 429, 446, 844, 870, 976, 999], "permittivity_that_each_adds": [0.19, 0.18, 0.09, 1.44, 0.73, 0.32, 0.0, 0.0, 0.01, 0.18, 0.09, 0.32, 0.1, 0.17, 0.09], "other_optical_frequencies_cm-1": [134, 175, 176, 181, 210, 243, 250, 301, 383, 398, 416, 419, 419, 442, 820, 872, 985, 1015], "highest_polar_longitudinal_frequency_cm-1": 1053}, "ground_state": {"method": "r²SCAN", "program": "dft", "energy_above_hull_meV_per_atom": 0, "magnetic_order": "none"}, "notes_on_the_results": {"notes": ["Of the 3.90 that the ions add to the mean permittivity, 1.44 comes from the vibration at 301 cm⁻¹ (kinetic energy 72% Mg and 26% O), 0.73 from that at 313 cm⁻¹ (72% Mg and 22% O) and 0.32 from that at 360 cm⁻¹ (59% Mg and 38% O). The lowest vibration that adds 0.1 or more is at 156 cm⁻¹ (66% O and 33% Mg), and adds 0.19. The polar vibrations' mean frequency, weighted by what each adds and taken over inverse squares, is 301 cm⁻¹.", "The lowest optical vibration's kinetic energy is 61% O and 39% Cr, and the highest one's 68% O and 32% Cr.", "The structure's symmetry forbids piezoelectricity."]}, "run_times": {"this_property": ["r²SCAN DFPT Γ-point phonons, permittivity and Born charges with their ground state (12 atoms, 128 k-points): 3.4 min on 16 vCPUs (AMD EPYC)."]}}